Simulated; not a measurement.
{"formula": "ZrTi3Bi2", "space_group": "C2/m", "property": "electric field gradients and quadrupole couplings", "method": {"name": "r²SCAN", "program": "dft", "known_error": "In our tests on 74 crystals, none a known magnet or with a U, 83 quadrupole couplings lay typically 10% from the measured ones, but small ones can be far off, and in four salts with nearly degenerate d orbitals Fe's Mössbauer splittings were mostly 1.6 to 3 times too large."}, "notes": ["The gradients are for atoms at rest. Vzz is the tensor's principal value of largest size. A coupling is the size of eQVzz/h, for the isotope's tabulated quadrupole moment Q (Stone, IAEA, INDC(NDS)-0833, 2021, and for Bi arXiv:2503.19488). A site's number counts its element's sites in the structure's order. The gradients are calculated with harder PAW data than usual, which can change the gradients at elements other than Bi by about a tenth.", "Spin–orbit coupling is left out, which can move the gradients at and beside Bi. In our tests it moved some heavy elements' by next to nothing, and Bi's in Bi₂Se₃ by over half.", "The gradients are those of the magnetic state, whose order, uneven filling of the orbitals or slight distortion can give a site a gradient or an asymmetry that the structure's symmetry forbids. Where it makes a site's atoms differ, the largest is given. An NQR line leaves out the hyperfine field of that order, which would split it.", "The remaining notes are on the crystal's structure and ground state.", "r²SCAN can give a metal moments that are too large, or that the real one lacks, and can choose the wrong order."], "caution": "Some of these results are doubtful; see the notes after them.", "values": {"sites": {"Zr": {"Vzz_1e21_V_per_m2": -7.65, "asymmetry": 0.73, "isotope": "91Zr", "quadrupole_coupling_size_MHz": 32.6, "highest_NQR_line_MHz": 9.01}, "Ti1": {"Vzz_1e21_V_per_m2": 3.72, "asymmetry": 0.56, "isotope": "49Ti", "quadrupole_coupling_size_MHz": 22.2, "highest_NQR_line_MHz": 4.61}, "Ti2": {"Vzz_1e21_V_per_m2": 1.97, "asymmetry": 0.34, "isotope": "49Ti", "quadrupole_coupling_size_MHz": 11.7, "highest_NQR_line_MHz": 2.49}, "Ti3": {"Vzz_1e21_V_per_m2": 2.72, "asymmetry": 0.18, "isotope": "49Ti", "quadrupole_coupling_size_MHz": 16.3, "highest_NQR_line_MHz": 3.47}, "Bi1": {"Vzz_1e21_V_per_m2": 7.11, "asymmetry": 0.95, "Vzz_axis": "at 67° to its shortest bond (to Ti)", "isotope": "209Bi", "quadrupole_coupling_size_MHz": 72.6, "highest_NQR_line_MHz": 11.2}, "Bi2": {"Vzz_1e21_V_per_m2": 15.9, "asymmetry": 0.3, "Vzz_axis": "at 70° to its shortest bond (to Ti)", "isotope": "209Bi", "quadrupole_coupling_size_MHz": 162, "highest_NQR_line_MHz": 26.9}}}, "structure": {"cell": {"a": 17.435, "b": 3.792, "c": 10.211, "beta": 122.89}, "sites": [["Zr", "4i", 0.1108, 0, 0.0676], ["Ti", "4i", 0.0432, 0, 0.6767], ["Ti", "4i", 0.3247, 0, 0.0969], ["Ti", "4i", 0.4086, 0, 0.4673], ["Bi", "4i", 0.2308, 0, 0.7478], ["Bi", "4i", 0.4726, 0, 0.8028]], "relaxed_in": "r²SCAN", "starting_structure": "a calculated one from the Alexandria database"}, "ground_state": {"method": "r²SCAN", "program": "dft", "energy_above_hull_meV_per_atom": 103, "magnetic_order": "antiferromagnetic"}, "notes_on_the_results": {"notes": ["By Löwdin's projections, Bi1's p orbital along the axis of Vzz holds 1.31 electrons, and the two across it 1.27 each on average; Bi2's p orbital along the axis of Vzz holds 1.26 electrons, and the two across it 1.25 each on average. These counts move charge from anions to cations, so they compare only between sites with like neighbours, and to about 0.03 electron. In our tests an imbalance of under 0.2 electron followed the gradient poorly.", "At Zr, Ti1, Ti2 and Ti3, a coarser mesh of k-points may change the gradient by up to a quarter, or by 0.04 × 10²¹ V/m² where it is small.", "Where the asymmetry is near 1, Vzz's sign and axis say little.", "The remaining notes are on the crystal's structure and ground state.", "In its magnetic order, a distortion strains the crystal by up to 0.3% and shifts atoms by up to 0.06 Å, which is averaged out in the structure that is given."]}, "run_times": {"this_property": ["r²SCAN single point with electric field gradients, 2 runs (24 atoms, spin-polarised, 800 eV cutoff): 5.3 min (175 k-points) and 5.4 min (378 k-points) on 32 vCPUs.", "r²SCAN single point (24 atoms, 240 k-points, spin-polarised): 3.1 min on 16 vCPUs (AMD EPYC).", "Together these used 6.5 vCPU-hours."]}}